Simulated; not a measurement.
{"material": "Al0.67Sc0.33N with Ca on 2.08% of the cation sites and Hf on 2.08% of the cation sites, stress-free", "wanted": "its permittivity, stiffness and piezoelectric constants", "series": ["Al0.67Sc0.33N with 1 X on cation sites and 1 Hf on cation sites, in a cell of 48 formula units, stress-free: the element X changes", "Al0.67Sc0.33N with 1 Ca on cation sites and 1 X on cation sites, in a cell of 48 formula units, stress-free: the element X changes", "Al0.67Sc0.33N with n Ca on cation sites and n Hf on cation sites, in a cell of 48 formula units, stress-free: the number n changes"], "method": "Plane-wave PAW DFT in our DFT code, at 0 K, in a neutral periodic cell of 48 formula units, Al30Sc16HfCaN48, with a smooth cutoff centred at 570 eV (510 in HSE06). Structures were searched with the learned potential PET-MAD, and relaxed on the forces of r²SCAN+rVV10. The cations are in one fixed quasi-random arrangement. The cell's a and c are relaxed, and it keeps its hexagonal shape. Values in r²SCAN, PBEsol, LDA and HSE06 are each relaxed again in that functional, on its own lattice. Gaps are between the last filled and the first empty level on four k-points that include Γ, after a search for lower electronic states. Optical permittivities and Born charges are by perturbation theory, on k-points that our DFT code refines. The ions' harmonic response, the stiffness and the Berry phases are by finite differences on the k-point (¼, ¼, ¼), and in HSE06 on those four points.", "definitions": "Permittivities are relative and at fixed strain, stiffnesses are at fixed field, and piezoelectric constants are the proper ones. All are those of one domain, with no part from moving walls, hopping defects or a change of phase. Axis 3 is c, from a cation to the anion that it bonds along c, and the tensors are averaged about it. d33f = e33/C33 and e31f = e31 − e33·C13/C33 are a clamped film's, kt² = e33²/(e33² + ε₀·ε33·C33), and the sound speed is the longitudinal one at open circuit. The effective polar frequency is that at which one vibration with all the Born charges' strength would give the ions' part of the permittivity. The shifts are means along axis 3, for a field or a strain along it, and linearity is tested only there. Coordinations are Hoppe's effective ones.", "known_errors": ["Mean errors of r²SCAN+rVV10 against measurements at room temperature, with marks that were set beforehand: undoped wurtzites' stiffness, 5% on 15 values (mark 10%); undoped wurtzites' piezoelectric constants, 17% on 6 values (mark 20%); undoped wurtzites' static permittivity, 8% on 5 values (mark 15%); AlScN's stiffness, 5% on 14 values (mark 10%) and 8% on 6 changes with doping (mark 50%); AlScN's piezoelectric constants e, 10% on 11 values (mark 20%) and 22% on 2 changes with doping (mark 50%); AlScN's piezoelectric constants d, 13% on 7 values (mark 30%); d33 in wurtzite alloys other than AlScN, 57% on 4 values (mark 30%), which misses; their gain in d33, 37% on 6 changes with doping (mark 50%); AlN alloys' coupling, 36% on 7 values (mark 30%) and 65% on 2 changes with doping (mark 50%), which misses; AlN alloys' sound speed, 6% on 5 values (mark 7%) and 20% on 3 changes with doping (mark 50%); AlN alloys' static permittivity, 19% on 8 values (mark 20%); wurtzites' optical permittivity, 12% on 11 values (mark 10%) and 37% on 5 changes with doping (mark 50%), which misses.", "For AlN and its alloys alone, the sizes were off by these amounts: static permittivity −35 to +15% (9 values); constants e −13 to +24% (14 values); constants d −22 to +28% (9 values); coupling −4 to +94% (7 values); stiffness −16 to +14% (19 values); optical permittivity −6 to −3% (3 values).", "Most alloys' measured values are films' or resonators', and laboratories differ by up to about half, so that error may not all be the method's. Strained films, GaN's piezoelectric constants and hosts other than AlN, GaN and ZnO weren't checked against measurements.", "Against denser k-meshes, in three alloys, the semilocal permittivities, stiffnesses and e33 moved by 0.2% at most, and the shears' e by under 2%.", "In 8 polar cells VASP, along our DFT code's patterns of shifts, differed on average by 12.6% in the ions' part of ε33, 1.2% in e33 and 0.3% in C33.", "In 12 nitride alloys, the standard deviation between two or three quasi-random arrangements was 0 to 8% in e33, 1 to 12% in d33f and 0 to 5% in ε33."], "phases": {"wurtzite": {"static_permittivity_33": {"r²SCAN+rVV10": 13.37, "r²SCAN": 13.34, "PBEsol": 14.44, "LDA": 14.31, "HSE06": 13.2}, "static_permittivity_11": {"r²SCAN+rVV10": 9.61, "r²SCAN": 9.65, "PBEsol": 10.18, "LDA": 9.99, "HSE06": 9.4}, "optical_permittivity_33": {"r²SCAN+rVV10": 5.3, "r²SCAN": 5.27, "PBEsol": 5.81, "LDA": 5.77, "HSE06": 5.03}, "optical_permittivity_11": {"r²SCAN+rVV10": 5.05, "r²SCAN": 5.03, "PBEsol": 5.49, "LDA": 5.46, "HSE06": 4.8}, "e33_C_per_m2": {"r²SCAN+rVV10": 2.59, "r²SCAN": 2.47, "PBEsol": 2.77, "LDA": 2.95, "HSE06": 2.58}, "e31_C_per_m2": {"r²SCAN+rVV10": -0.72, "r²SCAN": -0.68, "PBEsol": -0.75, "LDA": -0.8, "HSE06": -0.7}, "e15_C_per_m2": {"r²SCAN+rVV10": -0.25, "r²SCAN": -0.23, "PBEsol": -0.25, "LDA": -0.26, "HSE06": -0.24}, "d33_pm_per_V": {"r²SCAN+rVV10": 25.3, "r²SCAN": 22.8, "PBEsol": 34.3, "LDA": 38.9, "HSE06": 25.1}, "d31_pm_per_V": {"r²SCAN+rVV10": -9.1, "r²SCAN": -8.2, "PBEsol": -12.2, "LDA": -13.7, "HSE06": -9.0}, "d15_pm_per_V": {"r²SCAN+rVV10": -2.4, "r²SCAN": -2.3, "PBEsol": -2.6, "LDA": -2.6, "HSE06": -2.3}, "d33f_pm_per_V": {"r²SCAN+rVV10": 13.03, "r²SCAN": 12.22, "PBEsol": 15.91, "LDA": 16.81, "HSE06": 13.08}, "e31f_C_per_m2": {"r²SCAN+rVV10": -2.46, "r²SCAN": -2.28, "PBEsol": -2.84, "LDA": -3.17, "HSE06": -2.44}, "thickness_coupling_kt2_percent": {"r²SCAN+rVV10": 22.2, "r²SCAN": 20.4, "PBEsol": 25.6, "LDA": 28.1, "HSE06": 22.4}, "C33_GPa": {"r²SCAN+rVV10": 198, "r²SCAN": 202, "PBEsol": 174, "LDA": 176, "HSE06": 198}, "C11_GPa": {"r²SCAN+rVV10": 301, "r²SCAN": 300, "PBEsol": 285, "LDA": 299, "HSE06": 303}, "C12_GPa": {"r²SCAN+rVV10": 150, "r²SCAN": 146, "PBEsol": 148, "LDA": 158, "HSE06": 148}, "C13_GPa": {"r²SCAN+rVV10": 134, "r²SCAN": 130, "PBEsol": 132, "LDA": 141, "HSE06": 133}, "C44_GPa": {"r²SCAN+rVV10": 101, "r²SCAN": 100, "PBEsol": 96, "LDA": 101, "HSE06": 103}, "sound_speed_along_c_km_per_s": {"r²SCAN+rVV10": 8.44, "r²SCAN": 8.45, "PBEsol": 8.1, "LDA": 8.16, "HSE06": 8.44}, "gap_eV": {"r²SCAN+rVV10": 3.75, "r²SCAN": 3.78, "PBEsol": 3.3, "LDA": 3.24, "HSE06": 4.67}, "lattice_constants_A": {"r²SCAN+rVV10": [3.289, 5.0], "r²SCAN": [3.291, 5.02], "PBEsol": [3.296, 4.974], "LDA": [3.273, 4.915], "HSE06": [3.29, 5.001]}, "what_explains_them_in_r²SCAN+rVV10": {"c_over_a": 1.52, "mean_u": 0.3973, "least_and_most_buckling_of_a_column_A": [0.33, 0.62], "volume_per_cation_site_A3": 23.41, "density_g_per_cm3": 3.575, "by_element": {"Al": {"coordination": 4.0, "bond_A": 1.909, "bader_charge_e": 2.49, "born_charge_11_33_e": [2.65, 2.76], "shift_against_N_pm_per_MV_per_cm": 0.28, "shift_against_N_pm_per_percent_of_strain": 1.1}, "Sc": {"coordination": 4.0, "bond_A": 2.077, "bader_charge_e": 1.88, "born_charge_11_33_e": [3.0, 3.27], "shift_against_N_pm_per_MV_per_cm": 0.45, "shift_against_N_pm_per_percent_of_strain": 2.26}, "Ca": {"coordination": 3.9, "bond_A": 2.247, "bader_charge_e": 1.42, "born_charge_11_33_e": [2.13, 2.1], "shift_against_N_pm_per_MV_per_cm": 0.3, "shift_against_N_pm_per_percent_of_strain": 1.85}, "Hf": {"coordination": 4.2, "bond_A": 2.073, "bader_charge_e": 2.35, "born_charge_11_33_e": [3.64, 4.46], "shift_against_N_pm_per_MV_per_cm": 0.46, "shift_against_N_pm_per_percent_of_strain": 1.52}, "N": {"coordination": 3.7, "bond_A": 1.954, "bader_charge_e": -2.26, "born_charge_11_33_e": [-2.77, -2.95]}}, "largest_shear_stress_that_the_held_shape_leaves_GPa": 0.4, "effective_polar_frequency_11_33_per_cm": [603, 481], "ions'_part_of_the_permittivity_33": {"linear": 8.08, "between fields of ±1 MV/cm": 8.07}, "with_the_ions_clamped": {"e33_C_per_m2": -0.5, "C33_GPa": 356}, "ions'_part_of_e33_C_per_m2": {"linear": 3.09, "between strains of ±0.5%": 3.09}}}}, "changes": {"from": "AlN with Sc on 33.3% of the cation sites, stress-free", "the wurtzite phase's static permittivity along c": {"r²SCAN+rVV10": 0.44, "r²SCAN": 0.45, "PBEsol": 0.53, "LDA": 0.55, "HSE06": 0.42, "methods_agree_on_the_sign": "yes"}, "the wurtzite phase's e33, in C/m²": {"r²SCAN+rVV10": 0.07, "r²SCAN": 0.06, "PBEsol": 0.08, "LDA": 0.1, "HSE06": 0.05, "methods_agree_on_the_sign": "yes"}, "the wurtzite phase's d33 with its plane clamped, in pm/V": {"r²SCAN+rVV10": 0.97, "r²SCAN": 0.9, "PBEsol": 1.39, "LDA": 1.52, "HSE06": 0.91, "methods_agree_on_the_sign": "yes"}, "the wurtzite phase's thickness coupling kt², in %": {"r²SCAN+rVV10": 1.2, "r²SCAN": 1.1, "PBEsol": 1.6, "LDA": 1.7, "HSE06": 1.0, "methods_agree_on_the_sign": "yes"}, "the wurtzite phase's C33, in GPa": {"r²SCAN+rVV10": -11, "r²SCAN": -11, "PBEsol": -11, "LDA": -11, "HSE06": -10, "methods_agree_on_the_sign": "yes"}}, "r²SCAN+rVV10_structure_of_the_wurtzite_phase": {"cell_A": [[9.866, 0.0, 0.0], [0.0, 11.392, 0.0], [0.0, 0.0, 9.999]], "fractional_positions": {"Al": "0.9987 0.0105 0.0033; 0.1672 0.2427 0.0012; 0.9980 0.1597 0.2510; 0.9945 0.0050 0.5022; 0.1530 0.2533 0.5037; 0.9978 0.1629 0.7545; 0.1684 0.4103 0.7580; 0.1611 0.9277 0.2540; 0.9977 0.4978 0.5147; 0.9974 0.6715 0.7477; 0.1620 0.9250 0.7525; 0.3343 0.1703 0.2634; 0.5063 0.4102 0.2573; 0.5111 0.2500 0.5000; 0.3398 0.4957 0.0098; 0.5013 0.7478 0.9989; 0.5089 0.9213 0.2588; 0.5131 0.7520 0.5052; 0.5032 0.9131 0.7463; 0.8316 0.2434 0.0025; 0.6666 0.1618 0.2583; 0.6726 0.9971 0.5040; 0.8329 0.2395 0.5034; 0.6712 0.1572 0.7494; 0.6589 0.4983 0.0020; 0.8320 0.9244 0.2569; 0.6704 0.5064 0.5027; 0.8298 0.7517 0.5147; 0.6673 0.6733 0.7555; 0.8387 0.9239 0.7475", "Sc": "0.1622 0.4043 0.2393; 0.9973 0.4916 0.9830; 0.1666 0.7591 0.9882; 0.1613 0.7566 0.5055; 0.3341 0.9998 0.0070; 0.5019 0.2520 0.0012; 0.3362 0.9996 0.4823; 0.3309 0.1651 0.7330; 0.4992 0.4175 0.7427; 0.3390 0.6758 0.2400; 0.3313 0.4954 0.4843; 0.3373 0.6661 0.7472; 0.6695 0.9977 0.9977; 0.8274 0.4052 0.2567; 0.8306 0.7590 0.9844; 0.6661 0.6724 0.2420", "Ca": "0.9952 0.6700 0.2507", "Hf": "0.8281 0.4090 0.7351", "N": "0.9962 0.0023 0.1951; 0.1667 0.2266 0.1922; 0.9954 0.1664 0.4425; 0.1445 0.4118 0.4480; 0.0014 0.0046 0.6914; 0.1456 0.2547 0.6934; 0.9988 0.1732 0.9452; 0.1845 0.4055 0.9519; 0.9905 0.4834 0.1839; 0.1776 0.7752 0.1947; 0.9860 0.6591 0.4842; 0.1486 0.9281 0.4416; 0.0073 0.5007 0.7149; 0.1578 0.7606 0.7176; 0.9986 0.6648 0.9394; 0.1549 0.9367 0.9400; 0.3393 0.0060 0.2280; 0.5018 0.2461 0.2135; 0.3310 0.1872 0.4585; 0.5207 0.4120 0.4504; 0.3342 0.9855 0.6945; 0.5189 0.2425 0.6908; 0.3270 0.1697 0.9411; 0.4985 0.4252 0.9482; 0.3459 0.4899 0.2064; 0.5031 0.7709 0.1859; 0.3470 0.6768 0.4574; 0.5205 0.9102 0.4470; 0.3179 0.4911 0.6911; 0.5155 0.7547 0.6934; 0.3435 0.6570 0.9613; 0.4990 0.9031 0.9346; 0.6667 0.0046 0.2076; 0.8309 0.2313 0.1931; 0.6701 0.1619 0.4487; 0.8323 0.4111 0.4788; 0.6684 0.9968 0.6967; 0.8337 0.2302 0.6918; 0.6757 0.1688 0.9372; 0.8110 0.4039 0.9410; 0.6570 0.4918 0.1910; 0.8194 0.7761 0.1862; 0.6729 0.6677 0.4536; 0.8358 0.9167 0.4521; 0.6689 0.5171 0.6916; 0.8310 0.7566 0.7097; 0.6552 0.6582 0.9460; 0.8488 0.9337 0.9328"}}, "run_times": ["one phase's search with PET-MAD, and its r²SCAN+rVV10 relaxations in our DFT code, 2 runs (96 atoms): 138 to 358 s each on 8 vCPUs (Intel Xeon).", "r²SCAN+rVV10 relaxations and responses to fields and strains, for 1 phase, in our DFT code (96 atoms): 1,555 s on 16 vCPUs (Intel Xeon).", "the phases relaxed again in r²SCAN, in our DFT code, with steps from PET-MAD (96 atoms): 53 s on 8 vCPUs (AMD EPYC).", "r²SCAN relaxations and responses to fields and strains, for 1 phase, in our DFT code (96 atoms): 430 s on 16 vCPUs (AMD EPYC).", "the phases relaxed again in PBEsol, in our DFT code, with steps from PET-MAD (96 atoms): 144 s on 8 vCPUs (Intel Xeon).", "PBEsol relaxations and responses to fields and strains, for 1 phase, in our DFT code (96 atoms): 440 s on 16 vCPUs (AMD EPYC).", "the phases relaxed again in LDA, in our DFT code, with steps from PET-MAD (96 atoms): 49 s on 8 vCPUs (AMD EPYC).", "LDA relaxations and responses to fields and strains, for 1 phase, in our DFT code (96 atoms): 256 s on 16 vCPUs (AMD EPYC).", "HSE06 relaxations and responses to fields and strains, for 1 phase, in our DFT code (96 atoms): 4,276 s on 16 vCPUs (AMD EPYC)."]}